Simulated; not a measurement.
{"film": "amorphous SiOₓ with x = 1.5", "guest": "Co", "method": "Plane-wave PAW DFT in our DFT code, at Γ, in fixed periodic cells with one added atom of the guest. Many starts were proposed by a learned potential, and r²SCAN found every structure here, with a cutoff of 330 eV, coarse grids and a held total spin. Energies are single points at those structures, with a free spin and the program's search for lower electronic states, in r²SCAN, r²SCAN+rVV10 and PBEsol at 570 eV, and in HSE06 and DD-PBE0 at 510 eV. (The cutoffs are smooth, and the program's warnings quote their upper ends, 10% higher.) Another method may prefer another site, spin or path than r²SCAN's. DD-PBE0 is PBE0 with 1/ε∞ of exact exchange, here 0.39. A full shell with a wide gap was tested for a magnetic state only in r²SCAN. There is no spin–orbit coupling, and no thermal or zero-point term. A cell's highest filled and lowest empty Kohn–Sham levels are given where they lie at the guest, shifted for its images, which can put them outside the gap.", "cells": "The film is modelled by 5 periodic cells, with no surface, which were chosen from 12 for a low energy and a wide gap. Each was built from chosen groups, with no dangling bond, by Wooten, Winer and Weaire's bond switching on our own rough springs, at a chosen 2.2 g/cm³, so its chemistry is assumed, and a deposited film has more defects. The learned potential PET-MAD-S 1.6 then relaxed each, with or without a brief anneal, and kept whichever of 60 or more local disturbances lowered it, and r²SCAN+rVV10 relaxed it to zero stress. This record uses 2 of them.", "check_against_measurements": "We found no measured energy of solution or charge level to check these against. Ten ions' bonds in silica, two silicate glasses and As₂Se₃ were a mean of 3.7% from those in X-ray absorption, and mostly too long, which missed our mark of 3%. The measured ions have compensating charges nearby, which these lack, and six are in a glass of another composition.", "known_errors": "Cells scatter by a median 0.14 eV, and in 10 trials another seed's first search moved the stablest energy by a mean of 0.15 eV (each about 6% of a typical one), and at worst by 0.65 eV. In cells four times as large, 9 energies at charge +1 moved by a mean of 0.02 eV (about 1%), 16 at +2 by 0.10 eV (2%), and 10 at higher charges by 0.25 eV (5%), and at worst by 0.53 eV. About a tenth of charged sites have a potential that is centred away from the guest, and can be further off. VASP's r²SCAN, at the same structures, differed from 21 energies of solution by a mean of 0.04 eV (1.5%). A search twice as hard found a site over 0.1 eV lower for 16 of 81 charges, and ended that much higher for 3. Real films have rarer and deeper sites, and other defects, than a few small cells do, and their density may differ.", "film_alone": {"atoms_in_a_cell": {"Si": 44, "O": 66}, "density_g_per_cm3": 2.22, "r²SCAN_permittivity_at_Γ_as_a_median_of_three_cells": {"static": 4.45, "optical": 2.58}, "gap_at_Γ_eV": {"r²SCAN": 3.25, "r²SCAN+rVV10": 3.2, "PBEsol": 2.83, "HSE06": 4.02, "DD-PBE0": 5.84}}, "definitions": "An energy of solution is that of moving one atom from its own crystal (ferromagnetic hcp Co, relaxed in each semilocal method on a dense mesh), or from the vacuum, to the lowest site found in a cell. Any electrons go to or from the middle of that method's gap. A real contact sets another Fermi level, and each eV higher adds the charge × 1 eV, so a negative energy needn't mean that the metal dissolves. A charge is the whole cell's, and needn't be the guest's oxidation state. Its images are corrected by Kumagai and Oba's scheme. Charges from −1 to +3 were tried. A learned potential relaxed over 100 starts in a cell, in its voids and its bonds, and at each charge r²SCAN relaxed the lowest few and some others. In cell 2 r²SCAN also started from low sites found there for Mg. The guest replaces no atom, so a slow reaction with the film could end lower. A charge has values only if r²SCAN leaves no loose electron, hole or spin in the film in at least half of the cells, though the film's own bonds may take up or give a pair of electrons. A level under 0 or over the gap lies in a band. Two of the film's atoms count as bonded up to 0.33 Å over their covalent radii's sum, unless both are Si, Ge, B or P and they share two or more N, O or C neighbours. A bond is listed as broken or made only if their distance also changes by over 0.5 Å, and a metal's contacts with metals, Si or Ge aren't listed.", "stablest_charge_at_mid-gap": {"r²SCAN": "0", "r²SCAN+rVV10": "0", "PBEsol": "−1", "HSE06": "0", "DD-PBE0": "0"}, "its_mean_energy_of_solution_eV": {"from_its_crystal": {"r²SCAN": 2.14, "r²SCAN+rVV10": 2.14, "PBEsol": 1.96}, "from_the_free_atom": {"r²SCAN": -2.49, "r²SCAN+rVV10": -2.75, "PBEsol": -3.86, "HSE06": -1.13, "DD-PBE0": -0.11}}, "references'_moments_μB": {"the_free_atom": 3.0, "an_atom_of_its_crystal": {"r²SCAN": 1.8, "r²SCAN+rVV10": 1.7, "PBEsol": 1.6}}, "mean_charge_levels_over_the_valence_edge_eV": {"r²SCAN": {"+2/+1": -0.7, "+1/0": 1.07, "0/−1": 1.92}, "r²SCAN+rVV10": {"+2/+1": -0.7, "+1/0": 1.07, "0/−1": 1.9}, "PBEsol": {"+2/+1": -1.05, "+1/0": 0.69, "0/−1": 1.29}, "HSE06": {"+2/+1": 0.09, "+1/0": 1.69, "0/−1": 2.7}, "DD-PBE0": {"+2/+1": 1.46, "+1/0": 2.8, "0/−1": 4.1}}, "methods_agree_on": {"the_stablest_charge": false, "the_sign_from_its_crystal": true, "the_sign_from_the_free_atom": true}, "by_charge": {"−1": {"mean_from_its_crystal_eV": {"r²SCAN": 2.43, "r²SCAN+rVV10": 2.44, "PBEsol": 1.96}, "mean_from_the_free_atom_eV": {"r²SCAN": -2.19, "r²SCAN+rVV10": -2.45, "PBEsol": -3.86, "HSE06": -0.44, "DD-PBE0": 1.07}, "r²SCAN_lowest_sites": {"cell 1": {"from_its_crystal_eV": 2.62, "charge_correction_in_that_eV": 0.36, "film's_bonds_changed": {"made": {"Si–Si": 1}}, "neighbours_Å": "Si 2.14, Si 2.15, Si 2.19, Si 2.21, Si 2.25", "cell's_moment_μB": 0, "highest_filled_level": {"over_the_film's_valence_edge_eV": 2.11, "share_on_the_guest": 0.86}, "lowest_empty_level": {"over_the_film's_valence_edge_eV": 3.77, "share_on_the_guest": 0.33}, "atoms_within_3.6_Å_of_the_guest_xyz": "Si 2.02 0.29 -0.63; Si -1.64 1.36 0.28; Si -1.61 -1.45 0.32; Si 0.24 -1.77 -1.30; Si 0.48 2.19 -0.18; O -0.81 -2.73 -0.42; O -0.33 -1.61 -2.85; O 3.30 -0.19 0.30; O -1.99 -1.90 1.88; O -2.72 1.71 -0.92; O -2.36 1.89 1.68; O 1.57 -2.70 -1.50; O -3.13 -1.48 -0.39; O 2.78 0.64 -2.05"}, "cell 2": {"from_its_crystal_eV": 2.25, "charge_correction_in_that_eV": 0.35, "film's_bonds_changed": {"broken": {"Si–Si": 2}}, "neighbours_Å": "Si 2.01, Si 2.05, Si 2.16, Si 2.24", "cell's_moment_μB": 0, "highest_filled_level": {"over_the_film's_valence_edge_eV": 1.9, "share_on_the_guest": 0.53}, "lowest_empty_level": {"over_the_film's_valence_edge_eV": 3.61, "share_on_the_guest": 0.3}, "atoms_within_3.6_Å_of_the_guest_xyz": "Si 0.75 -1.71 -0.74; Si -0.65 0.80 -1.77; Si 0.37 -0.80 1.97; Si -2.19 0.12 0.44; O 2.50 1.45 0.60; Si 2.35 0.49 1.94; O -0.13 -3.07 -0.65; O -1.11 2.39 -1.96; O -1.32 0.00 -3.03; O -2.61 0.20 2.07; O 2.02 -2.27 -1.59; O -3.27 -1.08 -0.07; O 1.13 -2.19 2.52; Si -1.53 -0.20 3.22"}}}, "0": {"mean_from_its_crystal_eV": {"r²SCAN": 2.14, "r²SCAN+rVV10": 2.14, "PBEsol": 2.08}, "mean_from_the_free_atom_eV": {"r²SCAN": -2.49, "r²SCAN+rVV10": -2.75, "PBEsol": -3.74, "HSE06": -1.13, "DD-PBE0": -0.11}, "r²SCAN_lowest_sites": {"cell 1": {"from_its_crystal_eV": 2.32, "film's_bonds_changed": {"broken": {"Si–Si": 2}, "made": {"Si–Si": 1}}, "neighbours_Å": "Si 2.20, Si 2.21, Si 2.24, Si 2.25, Si 2.30", "cell's_moment_μB": 1.0, "guest's_Hirshfeld_moment_μB": 1.1, "highest_filled_level": {"over_the_film's_valence_edge_eV": 0.56, "share_on_the_guest": 0.25}, "lowest_empty_level": {"over_the_film's_valence_edge_eV": 1.83, "share_on_the_guest": 0.91}, "atoms_within_3.6_Å_of_the_guest_xyz": "Si 2.12 0.29 -0.50; Si -1.59 1.44 0.51; Si -1.61 -1.49 0.47; Si 0.29 -1.92 -1.14; Si 0.57 2.22 0.02; O -0.75 -2.77 -0.19; O -0.33 -1.64 -2.64; O -2.63 1.74 -0.72; O 3.30 -0.25 0.48; O -1.97 -1.85 2.04; O -3.10 -1.51 -0.27; O 2.88 0.65 -1.89; O 1.61 -2.82 -1.33; O -2.27 1.88 1.93"}, "cell 2": {"from_its_crystal_eV": 1.96, "film's_bonds_changed": {"broken": {"Si–Si": 2}}, "neighbours_Å": "Si 2.06, Si 2.08, Si 2.25, Si 2.38", "cell's_moment_μB": 1.0, "guest's_Hirshfeld_moment_μB": 0.85, "highest_filled_level": {"over_the_film's_valence_edge_eV": 0.34, "share_on_the_guest": 0.3}, "lowest_empty_level": {"over_the_film's_valence_edge_eV": 1.79, "share_on_the_guest": 0.59}, "atoms_within_3.6_Å_of_the_guest_xyz": "Si 0.56 -1.80 -0.83; Si -0.73 0.67 -1.83; Si 0.35 -1.02 1.97; Si -2.35 -0.13 0.35; O 2.31 1.09 0.51; Si 2.31 0.26 1.96; O -0.53 -2.94 -1.00; O -1.26 2.21 -2.03; O -2.68 -0.10 1.98; O -1.37 -0.22 -3.04; O 1.90 -2.39 -1.49; O -0.77 3.35 0.39; O -3.24 -1.40 -0.23; O 1.06 -2.48 2.35; O -0.28 2.32 2.71; Si -1.61 -0.45 3.17"}}}, "+1": {"mean_from_its_crystal_eV": {"r²SCAN": 2.69, "r²SCAN+rVV10": 2.67, "PBEsol": 2.81}, "mean_from_the_free_atom_eV": {"r²SCAN": -1.94, "r²SCAN+rVV10": -2.22, "PBEsol": -3.01, "HSE06": -0.81, "DD-PBE0": 0.01}, "r²SCAN_lowest_sites": {"cell 1": {"from_its_crystal_eV": 2.61, "charge_correction_in_that_eV": 0.37, "film's_bonds_changed": "none", "neighbours_Å": "O 2.11, O 2.27, O 2.29, Si 2.30, Si 2.36", "cell's_moment_μB": 2.0, "guest's_Hirshfeld_moment_μB": 1.92, "highest_filled_level": {"over_the_film's_valence_edge_eV": -0.51, "share_on_the_guest": 0.91}, "lowest_empty_level": {"over_the_film's_valence_edge_eV": 2.17, "share_on_the_guest": 0.76}, "atoms_within_3.6_Å_of_the_guest_xyz": "O -0.99 -1.83 0.35; O -1.09 1.99 0.07; O 1.07 0.04 2.02; Si -1.33 -1.42 -1.23; Si 0.17 0.32 -2.33; O 2.40 -1.67 0.60; O -0.15 1.91 -2.39; O 1.73 -0.03 -2.67; Si -1.22 2.69 -1.45; Si 2.38 -0.98 2.07; O -0.55 2.01 2.62; O -2.90 -0.97 -1.36; Si -0.88 2.99 1.39; Si 0.57 1.05 3.26; Si -0.96 -3.20 1.27"}, "cell 2": {"from_its_crystal_eV": 2.76, "charge_correction_in_that_eV": 0.34, "film's_bonds_changed": "none", "neighbours_Å": "Si 2.07, Si 2.08, Si 2.11, Si 2.28, Si 2.58", "cell's_moment_μB": 0, "lowest_empty_level": {"over_the_film's_valence_edge_eV": 0.73, "share_on_the_guest": 0.31}, "atoms_within_3.6_Å_of_the_guest_xyz": "Si 1.56 -0.05 1.36; Si 1.42 -1.05 -1.11; Si -0.28 1.11 -1.78; Si -2.12 0.84 0.02; Si -0.87 0.57 2.36; O -2.24 1.18 1.64; O 0.93 -2.45 -1.71; O -3.08 -0.39 -0.48; O 0.02 2.70 -1.85; O 0.02 -2.78 1.83; O 2.05 -1.23 2.35; O -1.76 -2.28 -1.75; O -0.72 0.56 -3.25; O 2.93 -0.80 -1.54; Si -2.91 -1.98 -0.64"}}}, "+2": {"mean_from_its_crystal_eV": {"r²SCAN": 5.01, "r²SCAN+rVV10": 4.97, "PBEsol": 5.28}, "mean_from_the_free_atom_eV": {"r²SCAN": 0.39, "r²SCAN+rVV10": 0.08, "PBEsol": -0.55, "HSE06": 1.12, "DD-PBE0": 1.46}, "r²SCAN_lowest_sites": {"cell 1": {"from_its_crystal_eV": 4.7, "charge_correction_in_that_eV": 1.43, "film's_bonds_changed": "none", "neighbours_Å": "O 1.96, O 1.96, O 1.97, O 2.09", "cell's_moment_μB": 3.0, "guest's_Hirshfeld_moment_μB": 2.63, "lowest_empty_level": {"over_the_film's_valence_edge_eV": -0.68, "share_on_the_guest": 0.86}, "atoms_within_3.6_Å_of_the_guest_xyz": "O 0.97 1.56 0.70; O -0.40 -0.75 -1.77; O 0.57 -1.50 1.13; O -1.99 0.54 -0.31; Si -2.14 -0.59 -1.59; Si 0.16 2.95 0.06; Si -2.05 2.25 -0.32; Si 1.92 -1.13 2.13; Si 2.05 1.22 2.02; Si -0.12 -3.05 1.09; O -1.57 -2.91 0.45; Si 0.49 -1.44 -3.07"}, "cell 2": {"from_its_crystal_eV": 5.32, "charge_correction_in_that_eV": 1.36, "film's_bonds_changed": {"broken": {"Si–Si": 1}}, "neighbours_Å": "Si 2.14, Si 2.15, Si 2.19, Si 2.36, Si 2.66", "cell's_moment_μB": 1.0, "guest's_Hirshfeld_moment_μB": 1.14, "lowest_empty_level": {"over_the_film's_valence_edge_eV": -1.15, "share_on_the_guest": 0.88}, "atoms_within_3.6_Å_of_the_guest_xyz": "Si 1.52 -0.28 1.49; Si 1.42 -1.19 -1.08; Si -0.50 0.98 -1.90; Si -2.25 0.72 0.02; Si -0.98 0.45 2.43; O -2.31 1.01 1.64; O 0.83 -2.59 -1.53; O -3.09 -0.57 -0.47; O -0.13 2.54 -1.91; O -0.07 -2.96 1.74; O -0.87 0.33 -3.31; O 2.91 -0.99 -1.55; O 1.99 -1.52 2.38; O -1.82 -2.46 -1.75"}}}}, "charges_with_no_value": {"+3": "In r²SCAN a hole lies in the film, or in a new bond between its anions, in most or all of the cells."}, "doubts": ["Some of these results are doubtful; see the notes after them."], "notes_on_the_results": {"doubts": ["No lower charge than the stablest was tried.", "At charge −1 in cell 2, the state in DD-PBE0 has opposite spins on different atoms, but the structure was found without spin.", "At charge +1, the cells' sites rank quite differently in PBEsol, HSE06 and DD-PBE0 than in r²SCAN, so the mean there is probably too high, and its levels unsure.", "At charge +2, the cells' sites rank quite differently in PBEsol, HSE06 and DD-PBE0 than in r²SCAN, so the mean there is probably too high, and its levels unsure."]}, "run_times": ["the guest's starting places, by geometry alone, 2 runs: 11 s each on 4 vCPUs (AMD EPYC).", "relaxations with a learned potential, and not DFT, 20 runs (111 atoms): 5 to 30 s each on one shared H100.", "relaxations at each charge, in r²SCAN at the searches' cutoff, in our DFT code, 2 runs (111 atoms): 4,146 to 4,254 s each on 16 vCPUs (Intel Xeon 6975P-C).", "single points in r²SCAN, then r²SCAN+rVV10, then PBEsol, with the search for lower states, in our DFT code, 10 runs (110 to 111 atoms): 56 to 673 s each on 8 vCPUs (AMD EPYC, Intel Xeon).", "single points in HSE06, then DD-PBE0, with the search for lower states, in our DFT code, 2 runs (110 atoms): 13 to 14 s each on one H200.", "relaxations of the film with the guest taken out, in r²SCAN at the searches' cutoff, in our DFT code, 2 runs (110 atoms): 204 to 287 s each on 4 vCPUs (AMD EPYC, AMD EPYC 9755).", "single points in HSE06, then DD-PBE0, with the search for lower states, in our DFT code, 8 runs (111 atoms): 30 to 59 s each on one H100.", "relaxations at each charge, in r²SCAN at the searches' cutoff, in our DFT code, 4 runs (111 atoms): 185 to 527 s each on 4 vCPUs (AMD EPYC 9755).", "the free atom in r²SCAN, in our DFT code (1 atoms): 367 s on 8 vCPUs (AMD EPYC).", "the free atom in r²SCAN+rVV10, in our DFT code (1 atoms): 169 s on 8 vCPUs (AMD EPYC).", "the free atom in PBEsol, in our DFT code (1 atoms): 37 s on 8 vCPUs (AMD EPYC).", "the free atom in HSE06, in our DFT code (1 atoms): 197 s on 8 vCPUs (AMD EPYC).", "the free atom in DD-PBE0, in our DFT code (1 atoms): 220 s on 8 vCPUs (AMD EPYC).", "the guest's own crystal, relaxed in r²SCAN, in our DFT code (2 atoms): 24 s on 8 vCPUs (AMD EPYC).", "the guest's own crystal, relaxed in r²SCAN+rVV10, in our DFT code (2 atoms): 17 s on 8 vCPUs (AMD EPYC).", "the guest's own crystal, relaxed in PBEsol, in our DFT code (2 atoms): 10 s on 8 vCPUs (AMD EPYC)."]}